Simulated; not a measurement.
{"property": "how strain changes a hop's barrier", "host": "bixbyite In2O3", "formula": "In2O3", "defect": "an interstitial Si", "symbol": "Si_i", "method": "Plane-wave PAW DFT, in a supercell of 160 sites with one k-point away from Γ, Gaussian smearing of 0.01 eV and no symmetry, at 0 K and without vibrations, dispersion or spin–orbit coupling. The starts are the lowest form and the highest saddle of the lowest path for long-range travel that a search with elastic bands had found in r²SCAN, without strain and with an older build. r²SCAN relaxed the atoms to 0.005 eV/Å without strain, and to 0.01 at each strain of the series. The saddle, to twice those forces, came from a minimum-mode search that tested its curvature and order once but not its ends, and was mostly followed by relaxations across that mode and our own Newton steps along it. HSE06 and PBEsol each moved the atoms again, without strain. Each method has its own lattice and elastic constants, and its cutoff's middle is 570 eV in r²SCAN, 510 eV in HSE06 and 510 eV in PBEsol. Each relaxed cell was searched for lower electronic states. A strained one starts from the unstrained structure and magnetic order, so another form may come lower under strain. Dipoles come from the stress less the perfect supercell's, averaged over the defect's own symmetry. Charged formation energies have Kumagai and Oba's correction, with r²SCAN's static permittivity and its slope in the strain. Their dipoles take the band edge's own slope, in place of the program's estimated offset. A barrier is a plain difference of energies.", "known_error": "This kind missed its check against measurements. The main methods missed five measured migration volumes, all small, by 93% of their mean size on average. Only one was in a host with a gap, germanium, where r²SCAN has the right sign but over twice the size. No saddle's anisotropy was checked. A migration volume can depend on the supercell's size, mostly in oxides and Ge. In r²SCAN a larger supercell changed 13 of 77 migration volumes by over 10% and 0.5 Å³, with a median of 19% among those. Ten of them were among the 32 in oxides, and two among the five in Ge.", "definitions": "Strain and stress are positive in tension. The conventional cell's a lies along x and its b in the plane of x and y, and tensors are listed as xx, yy, zz, yz, xz and xy. The elastic dipole is minus the formation energy's slope in the strain, with the atoms' chemical potentials fixed. The relaxation volume is that energy's slope in the pressure, where 1 Å³ is 6.24 meV/GPa. It's the crystal's change of volume at a fixed number of sites. An atom's listed neighbours are only its nearest, and may leave out bonds that are over about a tenth longer. A charged defect's values depend on where its electrons go, and have the Fermi level tied to the valence band's top unless they name the conduction band. Where a strain splits either edge, dipoles and slopes take its mean. The barrier is the saddle's energy over the lowest form's, which needn't lie beside it, and leaves out the defect's formation. The migration dipole is the saddle's less the mean over the lowest form's orientations, and a positive migration volume means that pressure raises the barrier. Under biaxial strain the crystal is a film on the named plane with a free face, and under uniaxial stress a bar along the named direction with free sides, both by linear elasticity. Slopes are for the printed orientation under each equivalent plane or direction. The series takes at each sign the one that lowers the energy most, as if the defect could turn, and does so for the form and the saddle separately, so it gives the easiest copy of this hop, which needn't be enough for long-range travel. The barrier's slopes hold only while a strain splits the lowest form's orientations by less than kT.", "notes": ["This charge needn't be the stable one at a given Fermi level."], "host_crystal": {"space_group": "Ia-3", "a_b_c_Å": {"r²SCAN": [10.157, 10.157, 10.157], "HSE06": [10.139, 10.139, 10.139], "PBEsol": [10.161, 10.161, 10.161]}, "volume_per_atom_Å3": {"r²SCAN": 13.1, "HSE06": 13.03, "PBEsol": 13.11}, "bulk_modulus_GPa": {"r²SCAN": 169, "HSE06": 171, "PBEsol": 159}, "elastic_constants_in_r²SCAN_GPa": {"C11": 254, "C12": 127, "C44": 65}, "band_gap_eV": {"r²SCAN": 1.67, "HSE06": 2.64, "PBEsol": 1.04}, "gap_under_pressure_meV_per_GPa": {"r²SCAN": 33.7, "HSE06": 37.1, "PBEsol": 33.1}}, "lowest_form": {"charge": 4, "net_spin_μB": 0, "structure_in_r²SCAN": {"point_group_within_0.1_Å": "2", "in_words": "One Si lies between the sites, with 4 O at 1.61 to 1.64 Å. The host's other largest moves are O by 0.73 Å, O by 0.73 Å, In by 0.39 Å and In by 0.33 Å.", "nearest_atoms_Å": ["Si 0.00 0.00 0.00", "O -0.89 -0.92 0.98", "O 0.89 -0.92 -0.98", "O 1.01 0.92 0.91", "O -1.01 0.92 -0.91", "In 0.00 -2.79 0.00", "In -0.13 0.60 2.81"]}, "Bader_charges_and_volumes_in_r²SCAN": "Si +3.30 e and 2.6 Å³; the perfect host's In +1.96 e and 12.3 Å³; the perfect host's O -1.30 e and 13.6 Å³", "elastic_dipole_eV": {"r²SCAN": [30.2, 27.5, 26.6, 0.0, -3.3, 0.0], "HSE06": [30.0, 27.2, 26.6, 0.0, -3.2, 0.0], "PBEsol": [28.9, 26.7, 26.1, 0.0, -3.1, 0.0]}, "relaxation_volume_Å3": {"r²SCAN": 26.7, "HSE06": 26.2, "PBEsol": 27.4}, "relaxation_volume_with_the_Fermi_level_at_the_conduction_band_Å3": {"r²SCAN": 48.3, "HSE06": 49.9, "PBEsol": 48.6}}, "saddle": {"charge": 4, "net_spin_μB": 0, "structure_in_r²SCAN": {"point_group_within_0.1_Å": "1", "in_words": "One Si lies between the sites, with 4 O at 1.65 to 1.74 Å. One In lies between the sites, with 2 O at 2.02 to 2.03 Å, 3 O at 2.21 to 2.33 Å and 1 Si at 2.77 Å. A site of In, which in the perfect crystal has 6 neighbours at a mean 2.18 Å, is empty, with 1 O at 1.63 Å, 1 O at 1.79 Å, 2 O at 2.12 to 2.17 Å and 2 O at 2.50 to 2.52 Å from its middle. The host's other largest moves are O by 0.83 Å, O by 0.67 Å, O by 0.43 Å and O by 0.40 Å.", "nearest_atoms_Å": ["In -1.23 -0.36 0.39", "Si 1.36 0.30 -0.34", "O 0.87 -0.85 0.86", "O 1.17 -0.82 -1.55", "O 1.17 1.54 0.74", "O 2.82 0.83 -1.01", "O -0.91 1.18 -1.21", "O -1.70 1.24 1.53", "O -1.59 -1.62 -1.17", "O -3.38 -0.86 1.16"]}, "Bader_charges_and_volumes_in_r²SCAN": "Si +3.20 e and 3.5 Å³; In +1.86 e and 12.5 Å³", "elastic_dipole_eV": {"r²SCAN": [14.2, 22.8, 25.8, 0.5, -0.5, 7.3], "HSE06": [13.7, 23.0, 26.0, 0.0, -0.6, 7.9], "PBEsol": [14.4, 22.4, 25.1, 0.5, -0.5, 7.0]}, "relaxation_volume_Å3": {"r²SCAN": 19.9, "HSE06": 19.6, "PBEsol": 20.7}, "relaxation_volume_with_the_Fermi_level_at_the_conduction_band_Å3": {"r²SCAN": 41.5, "HSE06": 43.3, "PBEsol": 42.0}}, "hop": {"largest_moves_between_its_ends": "In by (0.4, 0.7, -0.8) Å, O by (-1.0, 0.2, -0.4) Å and O by (0.6, -0.6, 0.0) Å", "barrier_eV": {"r²SCAN": 2.35, "HSE06": 2.47, "PBEsol": 2.07}, "migration_dipole_eV": {"r²SCAN": [-13.8, -5.2, -2.2, 0.5, -0.5, 7.3], "HSE06": [-14.2, -4.9, -1.8, 0.0, -0.6, 7.9], "PBEsol": [-12.8, -4.8, -2.1, 0.5, -0.5, 7.0]}, "migration_volume_Å3": {"r²SCAN": -6.7, "HSE06": -6.5, "PBEsol": -6.6}, "slopes_of_the_barrier": {"meV_per_%_of_biaxial_strain": {"(0 0 1)": {"r²SCAN": 168, "HSE06": 173, "PBEsol": 155}, "(0 1 0)": {"r²SCAN": 108, "HSE06": 112, "PBEsol": 100}, "(1 0 0)": {"r²SCAN": -64, "HSE06": -71, "PBEsol": -59}}, "meV_per_%_of_strain_under_uniaxial_stress": {"[1 1 0]": {"r²SCAN": -39, "HSE06": -46, "PBEsol": -41}, "[1 -1 0]": {"r²SCAN": 154, "HSE06": 163, "PBEsol": 145}, "[1 0 -1]": {"r²SCAN": 31, "HSE06": 30, "PBEsol": 27}, "[1 0 1]": {"r²SCAN": 43, "HSE06": 46, "PBEsol": 40}, "[0 1 -1]": {"r²SCAN": -15, "HSE06": -24, "PBEsol": -14}, "[0 1 1]": {"r²SCAN": -29, "HSE06": -24, "PBEsol": -26}}}, "classical_rates_with_an_assumed_prefactor_of_1e13_per_s": {"at_400_°C": {"log10_of_hops_per_s": {"r²SCAN": -4.6, "HSE06": -5.5, "PBEsol": -2.5}, "factor_at_1_GPa_of_pressure": {"r²SCAN": 2.1, "HSE06": 2.0, "PBEsol": 2.0}, "range_of_the_methods_in_decades": 3.0}}}, "agreement_of_the_methods": "Each of the defect's volumes and slopes has 3 methods. Of the 14 that aren't close to zero, they agree on every sign, and their range is a median 11% of the largest size.", "series_in_r²SCAN": {"hydrostatic_pressure": {"volume_change_%": [-1.5, 0.0, 1.5], "pressure_GPa": [2.63, 0.0, -2.44], "lowest_form": {"mean_distance_from_Si_to_its_4_nearest_O_Å": [1.626, 1.628, 1.63]}, "saddle": {"mean_distance_from_Si_to_its_4_nearest_O_Å": [1.682, 1.687, 1.691]}, "barrier_eV": [2.237, 2.346, 2.449]}, "biaxial_strain_on_(0 0 1)_unless_another_is_named": {"strain_%": [-2.0, -1.0, 0.0, 1.0, 2.0], "stress_GPa": [-5.35, -2.6, 0.0, 2.47, 4.81], "volume_change_per_unit_strain": 1.0, "lowest_form": {"plane": ["(1 0 0)", "(1 0 0)", null, "(0 0 1)", "(0 0 1)"], "mean_distance_from_Si_to_its_4_nearest_O_Å": [1.625, 1.627, 1.628, 1.629, 1.63]}, "saddle": {"plane": ["(0 0 1)", "(0 0 1)", null, "(1 0 0)", "(1 0 0)"], "mean_distance_from_Si_to_its_4_nearest_O_Å": [1.677, 1.682, 1.687, 1.688, 1.69]}, "barrier_eV": [2.095, 2.219, 2.346, 2.305, 2.254]}, "uniaxial_stress_along_[1 1 0]_unless_another_is_named": {"strain_%": [-1.0, 0.0, 1.0], "stress_GPa": [-1.76, 0.0, 1.7], "volume_change_per_unit_strain": 0.34, "lowest_form": {"direction": ["[1 0 1]", null, "[1 0 -1]"], "mean_distance_from_Si_to_its_4_nearest_O_Å": [1.628, 1.628, 1.629]}, "saddle": {"direction": ["[1 -1 0]", null, "[1 1 0]"], "mean_distance_from_Si_to_its_4_nearest_O_Å": [1.684, 1.687, 1.687]}, "barrier_eV": [2.235, 2.346, 2.354]}}, "run_times": ["r²SCAN relaxation and search for lower states of the perfect supercell, in the DFT code (160 atoms): 91 s on 16 vCPUs (AMD EPYC).", "r²SCAN relaxation and search for lower states, in the DFT code (161 atoms): 121 s on 16 vCPUs (AMD EPYC).", "r²SCAN relaxations and searches for lower states under strain of the perfect supercell, in the DFT code, 7 runs (160 atoms): 141 to 267 s each on 16 vCPUs (AMD EPYC).", "r²SCAN relaxations and searches for lower states under strain, in the DFT code (161 atoms): 1,154 s on 16 vCPUs (AMD EPYC).", "r²SCAN saddle search and search for lower states, in the DFT code (161 atoms): 535 s on 16 vCPUs (AMD EPYC).", "r²SCAN saddle searches and searches for lower states under strain, in the DFT code (161 atoms): 1,307 s on 16 vCPUs (AMD EPYC).", "HSE06 relaxation and search for lower states of the perfect supercell, in the DFT code (160 atoms): 33 s on one H200.", "HSE06 relaxation and search for lower states, in the DFT code (161 atoms): 31 s on one H200.", "HSE06 saddle search and search for lower states, in the DFT code (161 atoms): 42 s on one H200.", "PBEsol relaxation and search for lower states of the perfect supercell, in the DFT code (160 atoms): 94 s on 8 vCPUs (AMD EPYC).", "PBEsol relaxation and search for lower states, in the DFT code (161 atoms): 156 s on 8 vCPUs (AMD EPYC).", "PBEsol saddle search and search for lower states, in the DFT code (161 atoms): 307 s on 8 vCPUs (AMD EPYC)."]}